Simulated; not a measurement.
{"formula": "YNi5Si3", "space_group": "Pnma", "property": "plasma frequency and Fermi velocity", "method": {"name": "r²SCAN", "program": "The DFT code and BoltzTraP2 26.3.1", "known_error": "In our tests on 28 metals, its plasma frequencies missed the measured ones by 13% in the median and were mostly too high, most of all in the magnets Fe and FeSn, at 1.7 and 2.6 times the measured."}, "notes": ["BoltzTraP2 interpolated the bands from 3840 irreducible k-points. The sums over the Fermi surface are at 300 K, without spin–orbit coupling. The plasma frequency is Drude's, unscreened. All electrons are taken to have one mean free path λ, which isn't calculated. Correlations that make electrons heavier are left out."], "values": {"plasma_frequency_eV": 2.72, "rms_fermi_velocity_1e5_m_per_s": 2.89, "resistivity_times_mean_free_path_1e-16_ohm_m2": 20.7, "lowest_plasma_frequency_eV": 1.9, "highest_plasma_frequency_eV": 3.7, "resistivity_times_mean_free_path_along_best_axis_1e-16_ohm_m2": 11.7, "resistivity_times_mean_free_path_along_worst_axis_1e-16_ohm_m2": 38.0}, "structure": {"cell": {"a": 18.58, "b": 3.766, "c": 6.578}, "sites": [["Y", "4c", 0.1437, 0.25, 0.1231], ["Ni", "4c", 0.0155, 0.25, 0.3858], ["Ni", "4c", 0.1152, 0.25, 0.6446], ["Ni", "4c", 0.2932, 0.25, 0.9311], ["Ni", "4c", 0.3007, 0.25, 0.3143], ["Ni", "4c", 0.4945, 0.25, 0.6348], ["Si", "4c", 0.2372, 0.25, 0.6218], ["Si", "4c", 0.414, 0.25, 0.9217], ["Si", "4c", 0.4264, 0.25, 0.3432]], "relaxed_in": "r²SCAN", "starting_structure": "a calculated one from the Materials Project"}, "ground_state": {"method": "r²SCAN", "program": "dft", "energy_above_hull_meV_per_atom": 0, "magnetic_order": "none"}, "notes_on_the_results": {"notes": ["The plasma frequency is 3.70 eV along b, 2.19 along a and 1.90 along c, with a root mean square of 2.72. On their own k-mesh, these sums have 0.43 states per eV and atom at the Fermi level.", "The resistivity times λ is 11.7 × 10⁻¹⁶ Ω m² along b, 30.0 along a and 38.0 along c, with a harmonic mean of 20.7."]}, "run_times": {"this_property": ["r²SCAN single point with band energies, 25 runs (36 atoms, 108 k-points): from 38 s (bands at 44 k-points) to 2.7 min (bands at 320 k-points) on 16 vCPUs (AMD EPYC), summing to 51 min.", "BoltzTraP2, band interpolation and Boltzmann transport, 5 runs (36 atoms, 20 bands): from 4 s (44 irreducible k-points) to 18 s (1,440 irreducible k-points) on 4 vCPUs (AMD EPYC), summing to 38 s.", "BoltzTraP2, band interpolation and Boltzmann transport (36 atoms, 20 bands, 3,840 irreducible k-points): 62 s on 32 vCPUs (AMD EPYC).", "Together these used 14 vCPU-hours."]}}